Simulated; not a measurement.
{"formula": "TaCrIr2", "space_group": "I4/mmm", "property": "orbital make-up of the electronic states", "method": {"name": "r²SCAN, with Löwdin's projections of the states", "program": "our DFT code", "known_error": "In our tests on 61 crystals, our DFT code and VASP agreed within 0.05 eV on a centre and 1 point on a share nine times in ten, but another choice of orbitals often changes a share by 10 to 60% of itself, and typically moves a centre by 0.1 eV, or by 0.3 for an early metal's d and 0.7 for a metal's p."}, "notes": ["Our DFT code projects the states on free atoms' orbitals, made orthogonal by Löwdin's method, and our own script averages over energy, so counts and shares are approximate.", "A shell's centre is the mean energy of the middle 80% of its filled states, over all its element's atoms, and its marks are the means around their 10% and 90% points. Its count includes its share of the bonds, so a formally empty shell has one too.", "Energies are from the Fermi level, and states are counted down to −12 eV, or −17 for Ta 5d and Cr 3d. A shell may have gaps between its marks, so its centre is a mean and needn't be a level. Weight in a distant band can pull a mark far out, and the centre too.", "Densities of states are of both spins, and are converged to about 5%, except beside narrow peaks and in dips. Those at the Fermi level are averaged over about 0.1 eV, so beside a steep edge they take in its tail.", "The rest of the states lies in shells that aren't named, such as most elements' outer s, or in no orbital, as between the atoms. Most metals' empty p shells aren't projected on, so their neighbours' counts and shares take in part of that weight.", "These states are calculated without spin–orbit coupling, which would split Ir 5d and Ta 5d.", "The remaining notes are on the crystal's structure and ground state.", "r²SCAN puts the magnetic metals Cr, Fe and Co too low in energy beside many of their compounds, so one that has been made can seem unstable, most of all where that element is among its competing phases.", "r²SCAN can give a metal moments that are too large, or that the real one lacks, and can choose the wrong order."], "values": {"filled_shells": {"Ta 5d": {"electrons_per_atom": 3.9, "centre_eV": -3.45, "lower_mark_eV": -5.9, "upper_mark_eV": -0.8}, "Cr 3d": {"electrons_per_atom": 4.9, "centre_eV": -2.39, "lower_mark_eV": -5.2, "upper_mark_eV": -0.7}, "Ir 5d": {"electrons_per_atom": 7.9, "centre_eV": -3.48, "lower_mark_eV": -5.6, "upper_mark_eV": -1.2}}, "states_at_the_fermi_level_per_eV_per_atom": 0.68, "mean_states_per_eV_per_atom_in_ranges_from_the_fermi_level": {"−1.5 to 0 eV": 0.87, "−0.3 to 0 eV": 0.55, "0 to 0.3 eV": 0.63, "0 to 1.5 eV": 0.69}, "shares_at_the_fermi_level_percent": {"Cr 3d": 40, "Ir 5d": 30, "Ta 5d": 19, "the rest": 11}, "states_at_the_fermi_level_per_eV_per_atom_of_its_element": {"Ta 5d": 0.52, "Cr 3d": 1.1, "Ir 5d": 0.41}}, "structure": {"cell": {"a": 4.022, "c": 7.385}, "sites": [["Ta", "2a", 0, 0, 0], ["Cr", "2b", 0, 0, 0.5], ["Ir", "4d", 0, 0.5, 0.25]], "relaxed_in": "r²SCAN", "starting_structure": "a calculated one from the Alexandria database"}, "ground_state": {"method": "r²SCAN", "program": "our DFT code", "energy_above_hull_meV_per_atom": 40, "magnetic_order": "antiferromagnetic"}, "notes_on_the_results": {"notes": ["Within 1.5 eV of the Fermi level the density of states, per eV and atom and averaged over about 0.1 eV, is highest (1.37) at −1.40 eV. Within 1.5 eV of the Fermi level it is lowest (0.39) at +0.35 eV."]}, "run_times": {"this_property": ["Our DFT code, r²SCAN single point with density of states (8 atoms, 10×10×10 k-mesh, 19×19×19 k-mesh for the density of states, spin-polarised): 2.9 min on 16 vCPUs (Intel Xeon)."]}}